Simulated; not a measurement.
{"formula": "Ca4CuAg3", "space_group": "Pmm2", "property": "plasma frequency and Fermi velocity", "method": {"name": "r²SCAN", "program": "The DFT code and BoltzTraP2 26.3.1", "known_error": "In our tests on 28 metals, its plasma frequencies missed the measured ones by 13% in the median and were mostly too high, most of all in the magnets Fe and FeSn, at 1.7 and 2.6 times the measured."}, "notes": ["BoltzTraP2 interpolated the bands from 3213 irreducible k-points. The sums over the Fermi surface are at 300 K, without spin–orbit coupling. The plasma frequency is Drude's, unscreened. All electrons are taken to have one mean free path λ, which isn't calculated. Correlations that make electrons heavier are left out."], "structure": {"cell": {"a": 4.133, "b": 4.532, "c": 11.128}, "sites": [["Ca", "1a", 0, 0, 0], ["Ca", "1b", 0, 0.5, 0.2912], ["Ca", "1c", 0.5, 0, 0.5114], ["Ca", "1d", 0.5, 0.5, 0.7873], ["Cu", "1a", 0, 0, 0.7124], ["Ag", "1b", 0, 0.5, 0.5837], ["Ag", "1c", 0.5, 0, 0.2219], ["Ag", "1d", 0.5, 0.5, 0.0722]], "relaxed_in": "r²SCAN", "starting_structure": "a calculated one from the Alexandria database"}, "values": {"plasma_frequency_eV": 4.75, "rms_fermi_velocity_1e5_m_per_s": 6.1, "resistivity_times_mean_free_path_1e-16_ohm_m2": 14.8, "lowest_plasma_frequency_eV": 4.06, "highest_plasma_frequency_eV": 5.7, "resistivity_times_mean_free_path_along_best_axis_1e-16_ohm_m2": 10.7, "resistivity_times_mean_free_path_along_worst_axis_1e-16_ohm_m2": 19.4}, "ground_state": {"method": "r²SCAN", "program": "dft", "energy_above_hull_meV_per_atom": 13, "magnetic_order": "none"}, "notes_on_the_results": {"notes": ["The plasma frequency is 5.70 eV along b, 4.32 along a and 4.06 along c, with a root mean square of 4.75. On their own k-mesh, these sums have 0.60 states per eV and atom at the Fermi level.", "The resistivity times λ is 10.7 × 10⁻¹⁶ Ω m² along b, 17.3 along a and 19.4 along c, with a harmonic mean of 14.8."]}, "run_times": {"this_property": ["r²SCAN single point with band energies (8 atoms, 240 k-points, bands at 72 k-points): 33 s on 4 vCPUs (AMD EPYC).", "r²SCAN single point with band energies, 10 runs (8 atoms, 240 k-points): from 11 s (bands at 189 k-points) to 41 s (bands at 1,071 k-points) on 16 vCPUs (AMD EPYC), summing to 4.6 min.", "BoltzTraP2, band interpolation and Boltzmann transport, 4 runs (8 atoms): from 6 s (6 bands, 189 irreducible k-points) to 18 s (8 bands, 1,188 irreducible k-points) on 4 vCPUs (AMD EPYC), summing to 42 s.", "BoltzTraP2, band interpolation and Boltzmann transport (8 atoms, 8 bands, 3,213 irreducible k-points): 41 s on 32 vCPUs (AMD EPYC).", "Together these used 1.7 vCPU-hours."]}}